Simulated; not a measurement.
{"formula": "Ag2Cu2Cl5", "space_group": "P2_1/m", "property": "relaxed structure and formation energy", "method": {"name": "r²SCAN+U+rVV10 (U = 3 eV on Cu)", "program": "dft", "known_error": "On oxides, oxysalts and halides of mono- and divalent Cu in our tests, each left out of the fit of its elements' energies, it missed measured formation enthalpies by 0.02 eV per atom on average. Its competing phases and elements may have used any of our builds. Put on one zero, their energies agreed within 0.13 meV per atom in nine of ten, but about one magnetic run in fifty ended in another state."}, "notes": ["The hull is built from a list of measured and predicted phases of these elements, in the same method. Most of those were relaxed by a learned potential and then loosely by DFT, which in a few left the potential's cell as it was.", "The energies of the metals with a U, and of O₂, F₂ and Cl₂, each have a shift that is fitted to measured formation enthalpies.", "A label such as Ag1 counts that element's sites, in the structure's order.", "The formation energy is relative to fcc Ag, Cu's fitted energy and Cl₂'s fitted energy.", "Its gap is called direct or indirect in the zone of the magnetic cell, which is twice as large as the crystal's primitive cell and folds its bands.", "r²SCAN+U+rVV10 can choose the wrong magnetic order, or give one to a crystal that really has none.", "With a U, an order of the d orbitals can distort a crystal far more than it really does."], "caution": "Some of these results are doubtful; see the notes after them.", "values": {"formation_energy_eV_per_atom": -0.636, "energy_above_hull_meV_per_atom": 49, "band_gap_eV": 0.19, "gap_is_direct": false, "least_direct_gap_eV": 0.25, "density_g_per_cm3": 4.62, "volume_Å3_per_atom": 20.79, "magnetic_order": "antiferromagnetic", "kind_of_order_is_decided_in_this_method": true, "net_moment_μB_per_formula_unit": 0.0, "dimensions_of_bonding": 2, "is_polar": false, "nearest_neighbours_Å": {"Cu–Cl": 2.18, "Ag–Cl": 2.63}, "neighbours": {"Ag1": "5 Cl (2 at 2.63, 1 at 2.68 and 2 at 2.70 Å) and 1 Ag at 3.12 Å [AgCl₅ square pyramid]", "Ag2": "6 Cl (2 at 2.66, 2 at 2.80 and 2 at 2.82 Å) and 1 Ag at 3.12 Å [AgCl₆ trigonal prism]", "Cu": "4 Cl (3 at 2.18 to 2.32 and 1 at 2.70 Å) and 1 Cu at 2.88 Å [CuCl₄, with angles of 91 to 146°]", "Cl1": "4 Ag (2 at 2.70 and 2 at 2.80 Å) and 2 Cu at 2.70 Å", "Cl2": "2 Cu at 2.32 Å (129° apart) and 1 Ag at 2.68 Å", "Cl3": "2 Cu at 2.18 Å (82° apart)", "Cl4": "1 Cu at 2.21 Å and 3 Ag (1 at 2.63, 1 at 2.66 and 1 at 2.82 Å)"}, "shortest_distances_of_other_pairs_Å": {"Ag–Cu": 3.47}, "lowest_mixture_of_other_formulas": [{"formula": "AgCl", "space_group": "Fm-3m", "share_of_atoms": 0.444, "formation_energy_eV_per_atom": -0.617, "structure_is_from": "the Materials Project"}, {"formula": "CuCl2", "space_group": "C2/m", "share_of_atoms": 0.333, "formation_energy_eV_per_atom": -0.754, "structure_is_from": "the Materials Project"}, {"formula": "CuCl", "space_group": "F-43m", "share_of_atoms": 0.222, "formation_energy_eV_per_atom": -0.718, "structure_is_from": "the Materials Project"}], "energy_above_that_mixture_meV_per_atom": 49}, "structure": {"cell": {"a": 6.445, "b": 7.056, "c": 8.77, "beta": 110.25}, "sites": [["Ag", "2e", 0.3169, 0.25, 0.1615], ["Ag", "2e", 0.6534, 0.25, 0.977], ["Cu", "4f", 0.0063, 0.0461, 0.6958], ["Cl", "2a", 0, 0, 0], ["Cl", "2e", 0.1392, 0.25, 0.3966], ["Cl", "2e", 0.7356, 0.25, 0.6123], ["Cl", "4f", 0.3689, 0.0057, 0.7818]], "relaxed_in": "r²SCAN+U+rVV10 (U = 3 eV on Cu)", "before_relaxation": {"source": "a calculated one from the Alexandria database", "space_group": "C2/m", "cell": {"a": 20.141, "b": 3.755, "c": 6.678, "beta": 108.91}, "sites": [["Ag", "4i", 0.432, 0, 0.7238], ["Cu", "4i", 0.1552, 0, 0.9022], ["Cl", "2a", 0, 0, 0], ["Cl", "4i", 0.1078, 0, 0.5565], ["Cl", "4i", 0.3192, 0, 0.9045]]}}, "notes_on_the_results": {"notes": ["DFT reaches this structure both by itself and after a learned potential has taken the relaxation's first steps. No distortion of lower symmetry was looked for, except any that an order of spins or orbitals brings, so the crystal may be unstable against one.", "The crystal's relaxation began in space group C2/m with 9 atoms in the primitive cell, and didn't keep that symmetry.", "Through its 5 Cl, Ag1 shares edges with 4 Ag and 2 Cu, and corners with 2 Ag (Ag–Cl–Ag 180°) and 4 Cu. Through its 6 Cl, Ag2 shares edges with 6 Ag and 2 Cu, and corners with 2 Ag (Ag–Cl–Ag 180°) and 4 Cu. Through its 4 Cl, Cu shares edges with 2 Ag, and corners with 4 Ag and 3 Cu (Cu–Cl–Cu 82 to 180°).", "The strongest bonds, judged by their lengths, form layers, and the shortest contact between those is Cu–Cl at 3.35 Å.", "Another structure of this formula, one from Alexandria in space group C2/m, lies 12 meV per atom above the crystal.", "Occupations of the d shells' natural orbitals, out of 1 for each spin, with U = 3 eV on Cu: Cu, majority 1.00 × 2, 0.99 × 2, 0.98 and minority 1.00 × 2, 0.99 × 2, 0.72.", "The electrons with a U may settle in several states, and this is the lowest that a search found in this cell. The orbitals with a U have less symmetry than the starting structure, and the atoms were free to follow.", "Where a spin is spread over several atoms, as here, the gap in r²SCAN+U+rVV10 was mostly from a tenth to nearly all of HSE06's in our tests."]}, "run_times": {"relaxation_and_ground_state": ["The learned potential PET-MAD, first guess at the structure, which DFT may not use (9 atoms): 11 s on 4 vCPUs (AMD EPYC).", "r²SCAN+U+rVV10 single point, 4 runs (9 atoms): from 10 s (120 k-points, light settings) to 16 s (48 k-points, spin-polarised) on 4 vCPUs (Intel Xeon), summing to 53 s.", "r²SCAN+U+rVV10 single point, 35 runs (spin-polarised): from 7 s (9 atoms, 120 k-points, light settings) to 2.7 min (36 atoms, 60 k-points, light settings) on 16 vCPUs (Intel Xeon), summing to 14 min.", "r²SCAN+U+rVV10 search for the lowest filling of the orbitals, 2 runs (9 atoms, spin-polarised, light settings): 56 s (16 k-points) and 1.9 min (15 k-points) on 4 vCPUs (Intel Xeon).", "r²SCAN+U+rVV10 search for the lowest filling of the orbitals (36 atoms, 4 k-points, spin-polarised, light settings): 28 s on 16 vCPUs (Intel Xeon).", "r²SCAN+U+rVV10 relaxation, 16 runs (spin-polarised): from 16 s (9 atoms, 100 k-points, 2 steps) to 17 min (36 atoms, 140 k-points, 6 steps) on 16 vCPUs (Intel Xeon), summing to 49 min.", "r²SCAN+U+rVV10 single point with band energies, 3 runs (36 atoms, 160 k-points, spin-polarised): from 4.2 min (bands at 66 k-points) to 5.2 min (bands at 15 k-points) on 16 vCPUs (Intel Xeon), summing to 14 min.", "Together these used 21 vCPU-hours."]}}